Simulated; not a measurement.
{"formula": "LaCuSn", "space_group": "P6_3/mmc", "property": "band gap", "method": {"name": "HSE06, without phonons or spin–orbit coupling", "program": "dft", "known_error": "In our tests HSE06 closed several narrow gaps, of up to 0.3 eV, and an optical one of 0.75 eV. A zero can also be false where the real crystal has a lower symmetry."}, "caution": "The crystal's structure or ground state is in some doubt; see the notes after the results.", "values": {"band_gap_eV": 0.0, "band_gap_with_spin_orbit_eV": null}, "structure": {"cell": {"a": 4.559, "c": 8.391}, "sites": [["La", "2a", 0, 0, 0], ["Cu", "2c", "1/3", "2/3", 0.25], ["Sn", "2d", "1/3", "2/3", 0.75]], "relaxed_in": "r²SCAN", "starting_structure": "a calculated one from the Alexandria database"}, "ground_state": {"method": "r²SCAN", "program": "dft", "energy_above_hull_meV_per_atom": 0, "band_gap_eV": 0.0, "band_gap_with_spin_orbit_eV": 0.0, "magnetic_order": "none"}, "notes_on_the_results": {"notes": ["HSE06 with spin–orbit coupling wasn't run, since so plain a metal would have no gap with it either.", "The remaining notes are on the crystal's structure and ground state.", "The crystal's relaxation began in space group P6_3mc with 6 atoms in the primitive cell, and ended within 0.03 Å of the higher symmetry of space group P6_3/mmc.", "Learned potentials relaxed some other structures of this formula and put them higher, and DFT didn't calculate them, so one may still be lower."]}, "run_times": {"this_property": ["HSE06 single point with band energies (6 atoms, 144 k-points, bands at 1 k-point): 22 s on 16 vCPUs (AMD EPYC)."]}}